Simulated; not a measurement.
{"formula": "CsDy2Cu3S5", "space_group": "Cmcm", "property": "electronic permittivity and Born charges", "method": {"name": "HSE06 perturbation theory, with the ions held, on the structure from r²SCAN", "program": "our DFT code", "known_error": "In our tests of HSE06 on 19 crystals without moments, the electronic permittivity was typically 2% from the measured one, and at worst 35% too low, but no tested crystal had 4f in the core."}, "notes": ["The remaining notes are on the crystal's structure and ground state.", "Dy is calculated as trivalent, with its 4f electrons held in the core, so their moment and levels are left out. Its PAW file is pslibrary's, regenerated with an added f projector that was set by agreement with VASP.", "r²SCAN puts Cu's and Ag's filled d levels too high, so such a compound's gap is typically 0.6 to 1.1 eV too narrow, and can close."], "caution": "Some of these results are doubtful; see the notes after them.", "values": {"electronic_permittivity": null, "refractive_index": null, "principal_refractive_indices": null, "birefringence": null, "reflectance_below_the_gap": null, "electronic_polarisability_Å3_per_formula_unit": null, "electronic_permittivity_tensor": null, "born_charges_e": null}, "structure": {"cell": {"a": 3.949, "b": 14.008, "c": 16.821}, "sites": [["Cs", "4c", 0, 0.0629, 0.25], ["Dy", "8f", 0, 0.1926, 0.5917], ["Cu", "4c", 0, 0.3421, 0.25], ["Cu", "8f", 0, 0.4168, 0.5356], ["S", "4c", 0, 0.7698, 0.25], ["S", "8f", 0, 0.1683, 0.0679], ["S", "8f", 0, 0.4379, 0.1076]], "relaxed_in": "r²SCAN", "starting_structure": "a measured one from the Crystallography Open Database"}, "ground_state": {"method": "r²SCAN", "program": "our DFT code", "energy_above_hull_meV_per_atom": 0, "magnetic_order_without_4f_moments": "none"}, "notes_on_the_results": {"notes": ["The numbers that follow are only as calculated, and are too unsure to count as results. The response to a field didn't converge with the k-points of our usual mesh, and a run on a finer one gave no result.", "Electronic permittivity ε∞, with the ions held: 6.07 along a, 5.78 along b and 6.17 along c, with a mean of 6.01. Well below the gap and above the vibrations, the mean gives a refractive index of 2.451, and the birefringence is 0.080.", "Born charges in e, as means over directions, with their range over an element's sites: Cs +1.48, Dy +3.88, Cu +0.76, S −2.32 to −2.24.", "The structure's stability wasn't tested in HSE06. In r²SCAN a vibration at Γ is imaginary, at 64i cm⁻¹."]}, "run_times": {"this_property": ["Our DFT code, HSE06 single point (22 atoms, 12 k-points): 1.9 min on 16 vCPUs (AMD EPYC).", "Our DFT code, HSE06 DFPT permittivity and Born charges with their ground state (22 atoms, 12 k-points): 24 min on 32 vCPUs (Intel Xeon).", "Our DFT code, r²SCAN DFPT permittivity and Born charges with their ground state, 2 runs (22 atoms): 2.5 min (12 k-points) and 13 min (48 k-points, 336-point k-mesh for the field's response in a reduced basis) on 16 vCPUs (AMD EPYC).", "Our DFT code, HSE06 DFPT permittivity and Born charges with their ground state, unfinished (22 atoms, 40 k-points): 10 h on 32 vCPUs (AMD EPYC).", "Together these used 338 vCPU-hours."]}}